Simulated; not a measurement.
{"formula": "Pt2PdGe", "space_group": "Fmmm", "property": "optical response and colour of a metal", "method": {"name": "r²SCAN", "program": "dft", "known_error": "In our tests on 21 metals, its reflectance near 633 nm missed the measured one by 4 percentage points in the median, but by 19 to 28 in copper, TiN and AuAl₂, and in an earlier test by 38 in VN."}, "notes": ["The spectrum is that of independent particles, without local fields or spin–orbit coupling. The free electrons' damping isn't calculated, but taken as 0.1 eV. The transitions between bands are smeared by 0.1 eV, and their lifetimes, which would smooth peaks and dips, are left out.", "A reflectance is a flat surface's at normal incidence, and the colour is that of its mirror reflection in daylight. They and ε are means over polarisations. The film is free-standing and has that mean ε, and the sunlight is AM1.5G. The sphere is far smaller than the wavelength, and a value for a range is a mean over photon energy.", "The lowest plasmon is taken as the first energy at which ε₁ rises through zero with an ε₂ under 2, or under 5 if that zero is sharp. The strongest peak of energy loss can lie far higher. Over 8 eV ε₁ often grazes zero, so the plasmon can be many eV wide, and another zero could have counted. Its energy hasn't been tested against measurement."], "values": {"unscreened_plasma_energy_of_free_electrons_eV": 2.04, "least_unscreened_plasma_energy_over_polarisations_eV": 1.99, "polarisation_of_plasmon_and_onset": "none, as they are those of the mean ε", "lowest_plasmon_eV": 21.77, "interband_onset_eV": null, "reflectance_percent": {"450 nm": 58, "550 nm": 60, "633 nm": 62, "650 nm": 62}, "permittivity_at_633_nm": {"ε1": -0.66, "ε2": 34}, "interband_ε2": {"0.5 eV": 57, "0.75 eV": 43, "1 eV": 34, "1.25 eV": 35, "1.5 eV": 42, "2 eV": 33, "3 eV": 18, "5 eV": 7.9}, "plasmonic_quality_−ε1/ε2_at_633_nm": 0.02, "colour_CIELAB": {"L*": 82, "a*": 2, "b*": 2, "C*": 3}, "sunlight_absorbed_by_an_opaque_piece_percent": 40, "daylight_through_a_10_nm_film_percent": 16, "width_of_hyperbolic_range_eV": 0.0, "absorption_of_a_small_sphere_in_water_um2_per_um3": {"400 to 700 nm": 11, "700 to 1350 nm": 2.8}, "mean_interband_ε2_from_800_to_2500_nm": 40}, "structure": {"cell": {"a": 7.703, "b": 7.802, "c": 8.038}, "sites": [["Pt", "8f", 0.25, 0.25, 0.25], ["Pt", "8h", 0, 0.1935, 0], ["Pd", "8g", 0.311, 0, 0], ["Ge", "8i", 0, 0, 0.2463]], "relaxed_in": "r²SCAN", "starting_structure": "a calculated one from the Alexandria database"}, "ground_state": {"method": "r²SCAN", "program": "dft", "energy_above_hull_meV_per_atom": 9, "magnetic_order": "none"}, "notes_on_the_results": {"notes": ["The free electrons' plasma energy is 2.04 eV (2.1 along a, 2.0 along b and 2.0 along c). The mean ε₁ first rises through zero at 0.17 eV, but with an ε₂ of 128 that is too damped to count as a plasmon. The lowest zero that is sharp, or has little loss, is the plasmon at 21.77 eV.", "Up to 8 eV, the mean ε₂ of the transitions between bands has a local peak of 45 at 1.6 eV. It is already over 1 at 0.3 eV, the lowest energy that is looked at, so no onset is given. A clear window, in which it stays under 1 just above the plasmon, is looked for only where the plasmon lies under 5 eV.", "At 633 nm, by axis, ε is −3.2 + 34i along a, 3.3 + 29i along b and −2.0 + 39i along c. Depending on the polarisation, it reflects 63% along a, 58% along b and 65% along c, a contrast of 7 points.", "The absorption of a small sphere of it in water has no strong, clear peak between 0.5 and 5 eV, but rises to 62 μm² per μm³ by 5 eV. The sphere's plasmon needs ε₁ near −3.5 and a small ε₂.", "From 1.83 eV to 2.07 eV, ε₁ is negative for one polarisation and positive for another. But to count as hyperbolic it has to be larger in size than ε₂ in both, and no such range is 0.05 eV wide. Within that stretch it comes nearest at 1.97 eV, where ε is −3.5 + 34i along a, 3.1 + 30i along b and −2.1 + 39i along c."]}, "run_times": {"this_property": ["r²SCAN single point with independent-particle optics (8 atoms, 8×8×8 k-mesh, 137 bands, k·p interpolation between the k-points): 2.3 min on 4 vCPUs (AMD EPYC)."]}}